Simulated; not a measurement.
{"material": "amorphous Al₅₄K₂₅Si₁₆Sr₅ oxide", "nominal_atomic_percent": {"Al": 23.43, "K": 10.85, "O": 56.62, "Si": 6.94, "Sr": 2.17}, "how_its_cells_were_made": "The learned potential PET-MAD-S 1.6 cooled 6 melts of about 99 atoms (starting temperature 3200 to 3900 K) at 70 to 86 K/ps, with its pressure corrected to DFT's, to 45% of their starting temperature, and then to 300 K in a few ps. VASP, in r²SCAN+rVV10 without spin, then relaxed each glass's atoms and volume at 0 K. Springs kept the hot anions from pairing. So fast a quench leaves more disorder than a real glass has, and the composition may really crystallise or unmix.", "cell": "Number 2 of 6. One cell's values scatter about the glass's.", "atoms_in_the_cell": {"Al": 23, "K": 11, "O": 56, "Si": 7, "Sr": 2}, "structure": {"method": "A learned potential's quench, last relaxed in r²SCAN+rVV10 by our DFT code.", "cubic_cell_side_angstrom": 11.333, "positions_angstrom": {"Al": [[10.83, 6.05, 2.63], [0.51, 2.16, 3.24], [5.67, 6.29, 1.38], [10.93, 4.78, 4.92], [5.0, 5.48, 9.19], [1.03, 10.41, 0.14], [9.95, 3.22, 9.77], [1.7, 3.34, 6.1], [10.08, 6.06, 10.6], [10.62, 5.09, 7.58], [5.96, 8.9, 1.74], [7.19, 7.31, 10.3], [4.14, 3.83, 0.31], [7.4, 4.51, 11.08], [3.47, 9.5, 11.19], [1.76, 6.95, 4.79], [5.76, 10.08, 4.87], [7.28, 11.01, 2.77], [10.79, 0.47, 9.95], [3.44, 1.02, 10.76], [4.48, 7.43, 4.14], [3.88, 10.02, 6.49], [6.06, 1.91, 0.81]], "K": [[4.65, 2.36, 7.9], [1.82, 7.95, 8.13], [10.02, 8.87, 8.37], [2.97, 4.5, 3.05], [7.35, 6.64, 6.94], [5.22, 2.04, 4.07], [7.84, 6.13, 3.9], [2.03, 6.36, 11.08], [9.98, 1.42, 6.63], [9.04, 2.91, 1.71], [7.15, 11.3, 9.49]], "O": [[9.14, 4.54, 10.7], [8.51, 10.65, 7.1], [9.77, 5.53, 6.07], [9.48, 1.55, 9.95], [6.61, 8.27, 8.96], [2.85, 7.41, 3.51], [7.05, 2.86, 11.09], [5.63, 10.33, 3.12], [4.98, 11.27, 5.9], [10.75, 10.21, 10.64], [0.72, 4.68, 6.59], [6.82, 8.95, 5.69], [1.46, 0.63, 3.48], [2.88, 0.82, 9.12], [4.28, 7.06, 9.47], [0.59, 8.08, 5.42], [4.91, 5.2, 7.45], [7.84, 10.87, 4.47], [2.33, 10.59, 7.03], [10.88, 10.14, 4.22], [5.7, 7.42, 2.84], [4.27, 9.02, 1.28], [2.75, 11.07, 0.43], [5.0, 5.92, 4.93], [3.35, 3.91, 5.7], [8.91, 7.39, 10.5], [1.87, 1.88, 6.95], [9.32, 8.66, 5.55], [5.13, 0.98, 10.98], [4.83, 2.89, 1.61], [4.24, 9.04, 4.94], [6.3, 7.67, 0.41], [7.07, 5.25, 1.3], [0.79, 5.77, 3.92], [6.69, 5.64, 9.83], [4.36, 4.09, 9.95], [4.18, 5.47, 1.0], [7.04, 1.23, 2.11], [10.89, 6.14, 9.01], [0.22, 3.46, 10.56], [7.6, 9.68, 1.68], [10.45, 1.07, 2.91], [2.8, 6.47, 6.14], [0.46, 10.14, 1.84], [9.95, 4.74, 3.38], [10.29, 7.68, 3.27], [0.88, 3.01, 1.78], [10.85, 6.33, 0.88], [0.62, 1.0, 11.26], [4.4, 8.74, 7.5], [4.59, 9.69, 9.9], [1.85, 8.93, 10.86], [0.34, 0.31, 8.43], [2.7, 2.62, 0.0], [0.57, 3.12, 4.68], [9.9, 3.61, 8.12]], "Si": [[1.85, 0.56, 7.9], [0.09, 11.12, 3.08], [4.01, 5.38, 6.12], [1.07, 2.55, 0.23], [8.18, 9.86, 5.77], [10.63, 8.57, 4.61], [4.98, 8.45, 8.95]], "Sr": [[9.72, 8.77, 1.02], [3.0, 10.0, 2.95]]}}, "density": {"method": "The volume that VASP's r²SCAN+rVV10 gave after the learned potential's quench.", "known_error": "It was 4% from the measured density (root mean square) in 45 oxide glasses and dense films.", "g_per_cm3": 2.65}, "thermal_conductivity": {"method": "Calculated by the harmonic theory of Allen and Feldman, in r²SCAN+rVV10 without spin, by our plane-wave PAW DFT code. That relaxed the cell's atoms again at its volume, to 0.003 eV/Å, and found its force constants by perturbation theory, at 500 eV and Γ. They were interpolated to 4×4×4 wavevectors, with the long-ranged forces of the Born charges. A mode's diffusivity sums its couplings to the others by the heat flux, and we gave that sum's delta function a Gaussian's standard deviation of 1.3 meV, which is four spacings of the lower half of the modes. The modes have Bose–Einstein statistics, and the structure is frozen at every temperature. Anharmonicity, the long free paths of sound waves, any electrons' heat and a film's interfaces are left out.", "known_error": "It usually reads low, and it failed its check on films. For about 55 bulk oxide glasses at room temperature, it gave a median 0.8 of the measured value, and 0.65 to 1.1 for eight in ten. About a quarter of those were measured as diffusivities, which we multiplied by our own heat capacities. For 19 oxide and nitride films the median was 0.8 too, but that range was 0.5 to 1.6, and it predicted the changes between one laboratory's films no better than assuming none. In–Zn and In–Ga–Zn oxides read 0.45 to 0.75, and no oxide of Hf or Zr could be checked. Other temperatures are nearly unchecked, and the cold values can be much lower still, as Si₃N₄'s was at 100 K.", "at_300_k_w_per_m_k": 0.759, "along_x_y_and_z_at_300_k_w_per_m_k": [0.676, 0.776, 0.824], "by_temperature_w_per_m_k": {"100 K": 0.392, "150 K": 0.536, "200 K": 0.636, "250 K": 0.707, "300 K": 0.759, "400 K": 0.826, "500 K": 0.866, "600 K": 0.89}}, "dielectric_response": {"method": "Perturbation theory in r²SCAN+rVV10 by our DFT code, on a shifted 2×2×2 mesh, with the ions' part from the harmonic modes at Γ. One soft mode can dominate that part in a cell.", "known_error": "These weren't themselves checked against measurements. In 356 oxide cells both constants were a median 2% above those of a method in VASP, whose static constant erred by about 25% against measured oxides. That one was 1.6 to 1.8 times too high for five of nine films with much La or Zr, and only 0.4 to 0.6 of the four highest measured constants, those of Nb₂O₅, SrTa₂O₆, LaLuO₃ and a bismuth borate.", "electronic_dielectric_constant": 2.42, "static_dielectric_constant": 7.23, "mean_born_charges_e": {"Al": 2.48, "K": 1.19, "O": -1.71, "Si": 2.97, "Sr": 2.35}}, "run_times": ["r²SCAN+rVV10 relaxation, perturbation theory with a field and Allen–Feldman sums in our DFT code (99 atoms): 441 s on 16 vCPUs (AMD EPYC)."]}